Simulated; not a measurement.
{"formula": "Zr3Ti2Zn3", "space_group": "Immm", "property": "orbital make-up of the electronic states", "method": {"name": "r²SCAN, with Löwdin's projections of the states", "program": "our DFT code", "known_error": "In our tests on 61 crystals, our DFT code and VASP agreed within 0.05 eV on a centre and 1 point on a share nine times in ten, but another choice of orbitals often changes a share by 10 to 60% of itself, and typically moves a centre by 0.1 eV, or by 0.3 for an early metal's d and 0.7 for a metal's p."}, "notes": ["Our DFT code projects the states on free atoms' orbitals, made orthogonal by Löwdin's method, and our own script averages over energy, so counts and shares are approximate.", "A shell's centre is the mean energy of the middle 80% of its filled states, over all its element's atoms, and its marks are the means around their 10% and 90% points. Its count includes its share of the bonds, so a formally empty shell has one too.", "In our tests against measurement (in arXiv:1505.05245 and arXiv:2007.11150), r²SCAN put the d states of Zn and Cd 1.6 to 3.2 eV too high.", "Energies are from the Fermi level, and states are counted down to −17 eV. A shell may have gaps between its marks, so its centre is a mean and needn't be a level. Weight in a distant band can pull a mark far out, and the centre too.", "Densities of states are of both spins, and are converged to about 5%, except beside narrow peaks and in dips. Those at the Fermi level are averaged over about 0.1 eV, so beside a steep edge they take in its tail.", "The rest of the states lies in shells that aren't named, such as most elements' outer s, or in no orbital, as between the atoms. Most metals' empty p shells aren't projected on, so their neighbours' counts and shares take in part of that weight.", "The remaining notes are on the crystal's structure and ground state.", "r²SCAN can give a metal moments that are too large, or that the real one lacks, and can choose the wrong order."], "caution": "The crystal's structure or ground state is in some doubt; see the notes after the results.", "values": {"filled_shells": {"Zr 4d": {"electrons_per_atom": 3.5, "centre_eV": -1.56, "lower_mark_eV": -4.6, "upper_mark_eV": -0.3}, "Ti 3d": {"electrons_per_atom": 2.9, "centre_eV": -1.15, "lower_mark_eV": -2.8, "upper_mark_eV": -0.3}, "Zn 3d": {"electrons_per_atom": 9.9, "centre_eV": -7.2, "lower_mark_eV": -7.3, "upper_mark_eV": -7.0}}, "states_at_the_fermi_level_per_eV_per_atom": 0.57, "mean_states_per_eV_per_atom_in_ranges_from_the_fermi_level": {"−1.5 to 0 eV": 0.99, "−0.3 to 0 eV": 0.82, "0 to 0.3 eV": 0.51, "0 to 1.5 eV": 0.86}, "shares_at_the_fermi_level_percent": {"Zr 4d": 41, "Ti 3d": 30, "Zn 3d": 1, "the rest": 28}, "states_at_the_fermi_level_per_eV_per_atom_of_its_element": {"Zr 4d": 0.63, "Ti 3d": 0.68, "Zn 3d": 0.01}}, "structure": {"cell": {"a": 3.32, "b": 4.63, "c": 18.993}, "sites": [["Zr", "2a", 0, 0, 0], ["Zr", "4j", 0.5, 0, 0.3752], ["Ti", "4i", 0, 0, 0.2427], ["Zn", "2c", 0.5, 0.5, 0], ["Zn", "4j", 0.5, 0, 0.1284]], "relaxed_in": "r²SCAN", "starting_structure": "a calculated one from the Alexandria database"}, "ground_state": {"method": "r²SCAN", "program": "our DFT code", "energy_above_hull_meV_per_atom": 34, "magnetic_order": "ferromagnetic", "kind_of_order_is_decided_in_this_method": false}, "notes_on_the_results": {"notes": ["Within 1.5 eV of the Fermi level the density of states, per eV and atom and averaged over about 0.1 eV, is highest (1.42) at −0.55 eV. It stays above half of that from −2.03 to −0.08 eV, which reaches beyond those 1.5 eV. Within 1.5 eV of the Fermi level it is lowest (0.48) at +0.15 eV.", "The remaining notes are on the crystal's structure and ground state.", "The magnetic order is undecided, since the lowest states are too close to rank with confidence."]}, "run_times": {"this_property": ["Our DFT code, r²SCAN single point with density of states (8 atoms, 11×11×11 k-mesh, 20×20×20 k-mesh for the density of states, spin-polarised): 1.9 min on 16 vCPUs (AMD EPYC)."]}}